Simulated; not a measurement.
{"formula": "K2CeYO4", "space_group": "P2/m", "property": "relaxed structure and formation energy", "method": {"name": "r²SCAN+U (U = 1 eV on Ce)", "program": "dft", "known_error": "On oxides and halides of Ce and uranium in our tests, it missed measured formation enthalpies by 0.04 eV per atom on average."}, "notes": ["A learned potential took the relaxation's first steps, and DFT finished it. No distortion of lower symmetry was looked for, except any that an order of spins or orbitals brings, so the crystal may be unstable against one.", "The hull is built from a list of measured and predicted phases of these elements, in the same method. Most of those were relaxed by a learned potential and then loosely by DFT, which in a few left the potential's cell as it was.", "The energies of the metals with a U, and of O₂, F₂ and Cl₂, each have a shift that is fitted to measured formation enthalpies.", "A label such as K1 counts that element's sites, in the structure's order.", "The formation energy is relative to bcc K, Ce's fitted energy, hcp Y (ferromagnetic in r²SCAN, unlike the real metal; the moments lower that metal by about 40 meV per Y atom) and O₂'s fitted energy.", "Our list of phases has no other structure of this formula, so none was compared.", "The electrons with a U may settle in several states, and this is the lowest that a search found in this cell. The moment on Ce is the spin alone, without the orbital moment, which opposes the spin and is usually larger.", "Its gap is called direct or indirect in the zone of the magnetic cell, which is twice as large as the crystal's primitive cell and folds its bands.", "In our tests on UO₂, CeO₂ and CeF₃, the gap in r²SCAN+U was about 1 to 3 eV too narrow (against the measured gaps in Chen and Kaltsoyannis, J. Phys. Chem. C 126, 11426, 2022; Lukens et al., Chemical Science, 2023; and Itoh et al., Journal of Luminescence, 2009).", "r²SCAN+U can choose the wrong magnetic order, or give one to a crystal that really has none."], "structure": {"cell": {"a": 6.171, "b": 3.555, "c": 6.535, "beta": 108.28}, "sites": [["K", "1a", 0, 0, 0], ["K", "1e", 0.5, 0.5, 0], ["Ce", "1f", 0, 0.5, 0.5], ["Y", "1g", 0.5, 0, 0.5], ["O", "2m", 0.2416, 0, 0.6903], ["O", "2n", 0.2803, 0.5, 0.3122]], "relaxed_in": "r²SCAN+U (U = 1 eV on Ce)", "before_relaxation": {"source": "a calculated one from the Alexandria database", "space_group": "P2/m", "cell": {"a": 6.187, "b": 3.57, "c": 6.605, "beta": 108.11}, "sites": [["K", "1a", 0, 0, 0], ["K", "1e", 0.5, 0.5, 0], ["Ce", "1f", 0, 0.5, 0.5], ["Y", "1g", 0.5, 0, 0.5], ["O", "2m", 0.2374, 0, 0.6888], ["O", "2n", 0.2778, 0.5, 0.3134]]}}, "values": {"formation_energy_eV_per_atom": -3.022, "energy_above_hull_meV_per_atom": 12, "band_gap_eV": 1.25, "gap_is_direct": true, "least_direct_gap_eV": 1.25, "density_g_per_cm3": 4.53, "volume_Å3_per_atom": 17.01, "magnetic_order": "antiferromagnetic", "kind_of_order_is_decided_in_this_method": true, "net_moment_μB_per_formula_unit": 0.0, "dimensions_of_bonding": 3, "is_polar": false, "nearest_neighbours_Å": {"Y–O": 2.31, "Ce–O": 2.4, "K–O": 2.78}, "neighbours": {"K1": "6 O (4 at 2.85 and 2 at 2.87 Å) [KO₆ octahedron, angles 77 to 103°]", "K2": "6 O (2 at 2.78 and 4 at 2.79 Å) [KO₆ octahedron, angles 77 to 103°]", "Ce": "6 O (4 at 2.40 and 2 at 2.41 Å) [CeO₆ octahedron, angles 81 to 99°]", "Y": "6 O (2 at 2.31 and 4 at 2.34 Å) [YO₆ octahedron, angles 81 to 99°]", "O1": "1 Y at 2.31 Å, 2 Ce at 2.40 Å and 3 K (2 at 2.79 and 1 at 2.87 Å)", "O2": "2 Y at 2.34 Å, 1 Ce at 2.41 Å and 3 K (1 at 2.78 and 2 at 2.85 Å)"}, "shortest_distances_of_other_pairs_Å": {"K–K": 3.55, "Ce–Ce": 3.55, "Y–Y": 3.55, "Ce–Y": 3.56, "K–Ce": 3.72, "K–Y": 3.72}, "lowest_mixture_of_other_formulas": [{"formula": "KYO2", "space_group": "R-3m", "share_of_atoms": 0.5, "formation_energy_eV_per_atom": -3.089, "structure_is_from": "the Materials Project"}, {"formula": "KCeO2", "space_group": "R-3m", "share_of_atoms": 0.5, "formation_energy_eV_per_atom": -2.978, "structure_is_by_analogy": true}], "energy_above_that_mixture_meV_per_atom": 12}, "notes_on_the_results": {"notes": ["The lowest orders that were compared lie within 1 meV per magnetic atom of each other, so in this method the crystal would order only below about 10 K, if at all, unless other pairs of spins couple more strongly.", "Through its 6 O, Ce shares edges with 2 Ce and 4 Y. Through its 6 O, Y shares edges with 4 Ce and 2 Y. That count leaves out K.", "Occupations of the f shells' natural orbitals, out of 1 for each spin, with U = 1 eV on Ce: Ce, majority 0.98, 0.05, 0.03 × 2, 0.01 × 3 and minority 0.04, 0.03, 0.02, 0.01 × 3, 0.00."]}, "run_times": {"relaxation_and_ground_state": ["The learned potential PET-MAD, first guess at the structure, which DFT may not use (8 atoms): 11 s on 4 vCPUs (AMD EPYC).", "r²SCAN+U single point, 17 runs: from 15 s (8 atoms, 72 k-points, light settings) to 66 s (16 atoms, 40 k-points, spin-polarised, light settings) on 4 vCPUs (Intel Xeon), summing to 11 min.", "r²SCAN+U single point, 4 runs (spin-polarised): from 26 s (32 atoms, 24 k-points, light settings) to 40 s (16 atoms, 147 k-points) on 16 vCPUs (Intel Xeon), summing to 2.4 min.", "r²SCAN+U search for the lowest filling of the orbitals, 2 runs (spin-polarised, light settings): 16 s (8 atoms, 16 k-points) and 19 s (16 atoms, 8 k-points) on 4 vCPUs (Intel Xeon).", "r²SCAN+U relaxation (8 atoms, 140 k-points, spin-polarised, 6 steps): 77 s on 16 vCPUs (Intel Xeon).", "r²SCAN+U single point with band energies, 2 runs (16 atoms, 147 k-points, spin-polarised): 22 s (bands at 21 k-points) and 41 s (bands at 86 k-points) on 16 vCPUs (Intel Xeon).", "Together these used 2.0 vCPU-hours."]}}